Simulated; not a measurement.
{"formula": "HfFeNiAl", "space_group": "F-43m", "property": "plasma frequency and Fermi velocity", "method": {"name": "r²SCAN", "program": "The DFT code and BoltzTraP2 26.3.1", "known_error": "In our tests on 28 metals, its plasma frequencies missed the measured ones by 13% in the median and were mostly too high, most of all in the magnets Fe and FeSn, at 1.7 and 2.6 times the measured."}, "notes": ["BoltzTraP2 interpolated the bands from 180 irreducible k-points. The sums over the Fermi surface are at 300 K, without spin–orbit coupling. The plasma frequency is Drude's, unscreened. All electrons are taken to have one mean free path λ, which isn't calculated. Correlations that make electrons heavier are left out.", "These are the figures of the magnetic order that is given, and can change much with that order.", "The remaining notes are on the crystal's structure and ground state.", "r²SCAN puts the magnetic metals Cr, Fe and Co too low in energy beside many of their compounds, so one that has been made can seem unstable, most of all where that element is among its competing phases.", "r²SCAN can give a metal moments that are too large, or that the real one lacks, and can choose the wrong order."], "structure": {"cell": {"a": 6.053}, "sites": [["Hf", "4a", 0, 0, 0], ["Fe", "4c", 0.25, 0.25, 0.25], ["Ni", "4d", 0.75, 0.75, 0.75], ["Al", "4b", 0.5, 0.5, 0.5]], "relaxed_in": "r²SCAN", "starting_structure": "a calculated one from the Open Quantum Materials Database"}, "values": {"plasma_frequency_eV": 3.66, "rms_fermi_velocity_1e5_m_per_s": 4.11, "resistivity_times_mean_free_path_1e-16_ohm_m2": 15.5}, "ground_state": {"method": "r²SCAN", "program": "dft", "energy_above_hull_meV_per_atom": 88, "magnetic_order": "antiferromagnetic"}, "notes_on_the_results": {"notes": ["On their own k-mesh, these sums have 0.42 states per eV and atom at the Fermi level."]}, "run_times": {"this_property": ["r²SCAN single point with band energies, 3 runs (8 atoms, 768 k-points, spin-polarised): from 18 s (bands at 75 k-points) to 37 s (bands at 320 k-points) on 16 vCPUs (AMD EPYC), summing to 79 s.", "BoltzTraP2, band interpolation and Boltzmann transport, 2 runs (8 atoms, 10 bands): 7 s (75 irreducible k-points) and 7 s (180 irreducible k-points) on 4 vCPUs (AMD EPYC).", "Together these used 22 vCPU-minutes."]}}